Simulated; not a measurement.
{"formula": "Y2CuAg", "space_group": "P4/mmm", "property": "orbital make-up of the electronic states", "method": {"name": "r²SCAN, with Löwdin's projections of the states", "program": "our DFT code", "known_error": "In our tests on 61 crystals, our DFT code and VASP agreed within 0.05 eV on a centre and 1 point on a share nine times in ten, but another choice of orbitals often changes a share by 10 to 60% of itself, and typically moves a centre by 0.1 eV, or by 0.3 for an early metal's d and 0.7 for a metal's p."}, "notes": ["Our DFT code projects the states on free atoms' orbitals, made orthogonal by Löwdin's method, and our own script averages over energy, so counts and shares are approximate.", "A shell's centre is the mean energy of the middle 80% of its filled states, over all its element's atoms, and its marks are the means around their 10% and 90% points. Its count includes its share of the bonds, so a formally empty shell has one too.", "Energies are from the Fermi level, and states are counted down to −12 eV, or −17 for Y 4d. A shell may have gaps between its marks, so its centre is a mean and needn't be a level. Weight in a distant band can pull a mark far out, and the centre too.", "Densities of states are of both spins, and are converged to about 5%, except beside narrow peaks and in dips. Those at the Fermi level are averaged over about 0.1 eV, so beside a steep edge they take in its tail.", "The rest of the states lies in shells that aren't named, such as most elements' outer s, or in no orbital, as between the atoms. Most metals' empty p shells aren't projected on, so their neighbours' counts and shares take in part of that weight.", "The d shell of Y is wide enough to take in part of the neighbours' states, so its weight in the filled states and at the Fermi level can be too high."], "caution": "The crystal's structure or ground state is in some doubt; see the notes after the results.", "structure": {"cell": {"a": 5.02, "c": 3.554}, "sites": [["Y", "2e", 0, 0.5, 0.5], ["Cu", "1a", 0, 0, 0], ["Ag", "1c", 0.5, 0.5, 0]], "relaxed_in": "r²SCAN", "starting_structure": "a calculated one from the Alexandria database"}, "values": {"filled_shells": {"Y 4d": {"electrons_per_atom": 2.2, "centre_eV": -1.85, "lower_mark_eV": -4.7, "upper_mark_eV": -0.3}, "Cu 3d": {"electrons_per_atom": 9.7, "centre_eV": -2.96, "lower_mark_eV": -3.3, "upper_mark_eV": -2.5}, "Ag 4d": {"electrons_per_atom": 9.7, "centre_eV": -5.4, "lower_mark_eV": -5.7, "upper_mark_eV": -5.0}}, "states_at_the_fermi_level_per_eV_per_atom": 0.56, "mean_states_per_eV_per_atom_in_ranges_from_the_fermi_level": {"−1.5 to 0 eV": 0.6, "−0.3 to 0 eV": 0.6, "0 to 0.3 eV": 0.52, "0 to 1.5 eV": 0.74}, "shares_at_the_fermi_level_percent": {"Y 4d": 67, "Cu 3d": 4, "Ag 4d": 2, "the rest": 26}, "states_at_the_fermi_level_per_eV_per_atom_of_its_element": {"Y 4d": 0.75, "Cu 3d": 0.094, "Ag 4d": 0.053}}, "ground_state": {"method": "r²SCAN", "program": "our DFT code", "energy_above_hull_meV_per_atom": 29, "magnetic_order": "none"}, "notes_on_the_results": {"notes": ["Within 1.5 eV of the Fermi level the density of states, per eV and atom and averaged over about 0.1 eV, is highest (2.18) at +0.70 eV. It stays above half of that from +0.53 to +0.83 eV. Within 1.5 eV of the Fermi level it is lowest (0.069) at +1.15 eV.", "The remaining notes are on the crystal's structure and ground state.", "Another structure of this formula, one built by analogy with a form of Tb₂CuAg, in space group P4/mmm too but with its atoms arranged differently, lies 18 meV per atom below the crystal."]}, "run_times": {"this_property": ["Our DFT code, r²SCAN single point with density of states (4 atoms, 490 k-points, 3,211-point k-mesh for the density of states): 39 s on 4 vCPUs (Intel Xeon)."]}}